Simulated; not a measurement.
{"formula": "FrK3Se2", "space_group": "Pmc2_1", "property": "electric field gradients and quadrupole couplings", "method": {"name": "r²SCAN+rVV10", "program": "dft", "known_error": "In our tests on 74 crystals, 83 quadrupole couplings of various elements lay typically 10% from the measured ones, and within 25% four times in five, though small ones can be far off."}, "notes": ["The gradients are for atoms at rest. Vzz is the tensor's principal value of largest size. A coupling is the size of eQVzz/h, for the isotope's tabulated quadrupole moment Q (Stone, IAEA, INDC(NDS)-0833, 2021). A site's number counts its element's sites in the structure's order.", "We haven't compared a gradient at Fr with measurement, so the known error doesn't cover it.", "The values leave out spin–orbit coupling.", "The remaining notes are on the crystal's structure and ground state.", "Nearly all the compounds of Fr from which the hull is built are copies of like elements' compounds, so a missing competing phase is likelier than usual.", "The gap in r²SCAN+rVV10 is typically 20 to 30% too narrow, by our tests."], "caution": "Some of these results are doubtful; see the notes after them.", "values": {"sites": {"Fr": {"Vzz_1e21_V_per_m2": 14.2, "asymmetry": 0.03}, "K1": {"Vzz_1e21_V_per_m2": 0.74, "asymmetry": 0.81, "Vzz_axis": "along c (towards a neighbouring Se)", "isotope": "39K", "quadrupole_coupling_size_MHz": 1.07, "highest_NQR_line_MHz": 0.592}, "K2": {"Vzz_1e21_V_per_m2": -0.74, "asymmetry": 0.93, "Vzz_axis": "at 54° to its shortest bond (to Se)", "isotope": "39K", "quadrupole_coupling_size_MHz": 1.09, "highest_NQR_line_MHz": 0.616}, "K3": {"Vzz_1e21_V_per_m2": 0.68, "asymmetry": 0.01, "Vzz_axis": "along b", "isotope": "39K", "quadrupole_coupling_size_MHz": 0.994, "highest_NQR_line_MHz": 0.497}, "Se1": {"Vzz_1e21_V_per_m2": 2.71, "asymmetry": 0.54}, "Se2": {"Vzz_1e21_V_per_m2": -3.55, "asymmetry": 0.72}}}, "structure": {"cell": {"a": 5.232, "b": 9.75, "c": 8.52}, "sites": [["Fr", "2a", 0, 0.0655, 0], ["K", "2a", 0, 0.3293, 0.3735], ["K", "2b", 0.5, 0.1768, 0.6733], ["K", "2b", 0.5, 0.4327, 0.0454], ["Se", "2a", 0, 0.3642, 0.7531], ["Se", "2b", 0.5, 0.1544, 0.2859]], "relaxed_in": "r²SCAN+rVV10", "starting_structure": "a guess, made by putting other elements into another crystal's structure, with its cell estimated from like compounds, by learned potentials and a fit to DFT's volumes"}, "ground_state": {"method": "r²SCAN+rVV10", "program": "dft", "energy_above_hull_meV_per_atom": 17, "magnetic_order": "none"}, "notes_on_the_results": {"notes": ["Where the asymmetry is near 1, Vzz's sign and axis say little."]}, "run_times": {"this_property": ["r²SCAN+rVV10 single point with electric field gradients (12 atoms, 90 k-points): 48 s on 4 vCPUs (Intel Xeon)."]}}